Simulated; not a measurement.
{"formula": "ZnSnTeO6", "space_group": "P-31c", "property": "refractive index and optical absorption", "method": {"name": "r²SCAN by independent particles, moved to HSE06's gap, without excitons, local fields, phonons or spin–orbit coupling", "program": "dft", "known_error": "In our tests on 54 crystals with direct gaps over 1.2 eV, it missed the refractive index measured below the gap by 3% on average, while Abbe numbers were about a quarter too high, and absorption near the edge was often only half the measured."}, "notes": ["If p, d or f levels of Te form a band edge, spin–orbit coupling mixes them, which can brighten a weak or forbidden transition, though not one that parity forbids, and can shrink the spread between polarisations.", "The onsets share the error of HSE06's gap. In our tests on 31 oxides and halides of Zn, Cd, Ga, In, Ge, Sn or Sb, HSE06's gap was nearly always narrower than the measured one, by 0.55 eV on average.", "The remaining notes are on the crystal's structure and ground state.", "The gap of an oxide of Zn, Cd, In or tetravalent Sn in r²SCAN is often half the real one."], "values": {"refractive_index_at_long_wavelengths": 2.0, "electronic_permittivity": 4.02, "refractive_index_at_589_nm": 2.06, "refractive_index_at_589_nm_by_polarisation": {"across c": 2.07, "along c": 2.04}, "birefringence_at_long_wavelengths": 0.046, "birefringence_at_589_nm": 0.037, "abbe_number": null, "onset_of_direct_absorption_at_1_per_μm_eV": 2.9, "onset_above_band_gap_eV": 0.39, "onset_of_direct_absorption_at_10_per_μm_eV": 4.57, "direct_absorption_at_589_nm_per_μm": 0, "efficiency_of_an_ideal_solar_cell_0.5_μm_thick_by_direct_absorption_percent": 5.3}, "structure": {"cell": {"a": 5.11, "c": 8.881}, "sites": [["Zn", "2c", "1/3", "2/3", 0.25], ["Sn", "2b", 0, 0, 0], ["Te", "2d", "2/3", "1/3", 0.25], ["O", "12i", 0.0218, 0.3519, 0.6291]], "relaxed_in": "r²SCAN", "starting_structure": "a calculated one from the Alexandria database"}, "ground_state": {"method": "r²SCAN", "program": "dft", "energy_above_hull_meV_per_atom": 47, "magnetic_order": "none"}, "notes_on_the_results": {"notes": ["Every transition is moved up by 1.15 eV, which makes the least direct gap 2.52 eV, as in HSE06. That is also its band gap.", "The transition across r²SCAN's least direct gap, at Γ, is forbidden or nearly so: its Kane energy 2|p|²/m is under 0.01 eV. The first transition at that point whose mean Kane energy is 1 eV or more lies 0.36 eV higher.", "Direct absorption that is under 1 per μm, but can still matter in a thick piece, begins at the least direct gap of 2.52 eV.", "Some polarisation reaches 1 per μm at 2.89 eV, and at 3.01 eV all of them do, a spread of 0.13 eV. By axis, it is first reached at 3.01 eV across c and 2.89 eV along c.", "Up to 10 eV, the mean ε₂, smoothed by 0.1 eV, has a peak of 2.3 at 5.4 eV.", "The mean index rises by 0.0550 from 656 to 486 nm, for an Abbe number of 19.3, which doesn't count, since the crystal absorbs at or near those wavelengths.", "Sunlight (AM1.5G) offers 6.0 mA/cm² above the band gap of 2.52 eV, of which a film 500 nm thick on a mirror, with no reflection at its front, absorbs 2.6. With only the radiative loss of a perfect absorber with that gap, a film's efficiency would be 5.3%.", "The remaining notes are on the crystal's structure and ground state.", "The crystal lies 47 meV per atom above another structure of this formula, one built by analogy with a form of MnSnTeO₆, in space group P321."]}, "run_times": {"this_property": ["HSE06 single point with band energies (18 atoms, 75 k-points, bands at 4 k-points): 27 s on 16 vCPUs (AMD EPYC).", "r²SCAN single point with independent-particle optics (18 atoms, 96 k-points, 126 bands, k·p interpolation between the k-points): 40 s on 4 vCPUs (Intel Xeon).", "r²SCAN single point with independent-particle optics (18 atoms, 96 k-points, 1 k-point for the optics, 23 empty bands): 17 s on 4 vCPUs (Intel Xeon).", "Together these used 11 vCPU-minutes."]}}